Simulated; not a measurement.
{"formula": "Sr3Sc2In9", "space_group": "Immm", "property": "relaxed structure and formation energy", "method": {"name": "r²SCAN", "program": "dft", "known_error": "On alloys and other crystals with few anions or none in our tests, it missed measured formation enthalpies by 0.05 eV per atom and volumes by 1.5% on average. Its competing phases and elements may have used any of our builds. Put on one zero, their energies agreed within 0.13 meV per atom in nine of ten, but about one magnetic run in fifty ended in another state."}, "notes": ["A learned potential took the relaxation's first steps, and DFT finished it. No distortion of lower symmetry was looked for, except any that an order of spins or orbitals brings, so the crystal may be unstable against one.", "The hull is built from a list of measured and predicted phases of these elements, in the same method. Most of those were relaxed by a learned potential and then loosely by DFT, which in a few left the potential's cell as it was.", "In our tests the cohesive energies of 22 transition metals missed by 0.4 eV per atom on average, and a compound carries its elements' errors in proportion.", "The states at the Fermi level are averaged over about 0.1 eV.", "A label such as Sr1 counts that element's sites, in the structure's order.", "The formation energy is relative to fcc Sr (ferromagnetic in r²SCAN, unlike the real metal; the moments lower that metal by about 8 meV per Sr atom), hcp Sc (ferromagnetic in r²SCAN, unlike the real metal; the moments lower that metal by about 40 meV per Sc atom) and tetragonal In.", "Our list of phases has no other structure of this formula, so none was compared."], "structure": {"cell": {"a": 4.792, "b": 11.042, "c": 14.622}, "sites": [["Sr", "2a", 0, 0, 0], ["Sr", "4i", 0, 0, 0.2978], ["Sc", "4h", 0, 0.1825, 0.5], ["In", "2d", 0.5, 0, 0.5], ["In", "8l", 0, 0.284, 0.1357], ["In", "8l", 0, 0.3632, 0.3398]], "relaxed_in": "r²SCAN", "before_relaxation": {"source": "a calculated one from the Alexandria database", "space_group": "Immm", "cell": {"a": 4.844, "b": 11.1, "c": 14.638}, "sites": [["Sr", "2a", 0, 0, 0], ["Sr", "4i", 0, 0, 0.297], ["Sc", "4h", 0, 0.1814, 0.5], ["In", "2d", 0.5, 0, 0.5], ["In", "8l", 0, 0.2854, 0.1355], ["In", "8l", 0, 0.363, 0.3413]]}}, "values": {"formation_energy_eV_per_atom": -0.508, "energy_above_hull_meV_per_atom": 71, "cohesive_energy_eV_per_atom": 3.01, "band_gap_eV": 0.0, "states_at_fermi_level_per_eV_per_atom": 0.46, "unenhanced_sommerfeld_coefficient_mJ_per_K2_per_mol_of_atoms": 1.08, "density_g_per_cm3": 5.95, "volume_Å3_per_atom": 27.63, "magnetic_order": "none", "dimensions_of_bonding": 3, "is_polar": false, "nearest_neighbours_Å": {"In–In": 2.92, "Sc–In": 3.08, "Sr–In": 3.47}, "neighbours": {"Sr1": "12 In (8 at 3.68 and 4 at 3.71 Å)", "Sr2": "12 In at 3.47 to 3.93 Å and 2 Sc at 3.58 Å", "Sc": "8 In (2 at 3.08 and 6 at 3.13 Å) and 2 Sr at 3.58 Å", "In1": "4 In at 3.10 Å, 4 Sc at 3.13 Å and 4 Sr at 3.81 Å", "In2": "4 In (2 at 2.92, 1 at 3.10 and 1 at 3.11 Å), 2 Sc at 3.13 Å and 4 Sr (2 at 3.52, 1 at 3.71 and 1 at 3.93 Å)", "In3": "4 In (2 at 2.92, 1 at 3.02 and 1 at 3.11 Å), 1 Sc at 3.08 Å and 4 Sr (2 at 3.47 and 2 at 3.68 Å)"}, "lowest_mixture_of_other_formulas": [{"formula": "SrIn2", "space_group": "P6_3/mmc", "share_of_atoms": 0.643, "formation_energy_eV_per_atom": -0.621, "structure_is_from": "the Materials Project"}, {"formula": "ScIn2", "space_group": "Cmmm", "share_of_atoms": 0.214, "formation_energy_eV_per_atom": -0.467, "structure_is_from": "the Materials Project"}, {"formula": "ScIn", "space_group": "P4/mmm", "share_of_atoms": 0.143, "formation_energy_eV_per_atom": -0.556, "structure_is_from": "the Materials Project"}], "energy_above_that_mixture_meV_per_atom": 71}, "notes_on_the_results": {"notes": ["No lower state came from starting with parallel or opposed spins."]}, "run_times": {"relaxation_and_ground_state": ["The learned potential PET-MAD, first guess at the structure, which DFT may not use (14 atoms): 14 s on 4 vCPUs (AMD EPYC).", "r²SCAN single point, 2 runs (14 atoms): 15 s (96 k-points, light settings) and 29 s (45 k-points, spin-polarised) on 4 vCPUs (AMD EPYC).", "r²SCAN single point, 8 runs: from 10 s (14 atoms, 96 k-points, spin-polarised, light settings) to 22 s (28 atoms, 48 k-points, spin-polarised, light settings) on 16 vCPUs (AMD EPYC), summing to 2.1 min.", "r²SCAN relaxation, 2 runs (14 atoms): 18 s (96 k-points, 6 steps) and 21 s (288 k-points, 5 steps) on 16 vCPUs (AMD EPYC).", "r²SCAN single point with band energies (14 atoms, 135 k-points, bands at 118 k-points): 25 s on 16 vCPUs (AMD EPYC).", "Together these used 55 vCPU-minutes."]}}